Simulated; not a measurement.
{"material": "amorphous SiO₂/largely crystalline HfO₂ with an oxide layer of 75% Dy and 25% Ca", "family": "dipole layers between amorphous silica and largely crystalline hafnia", "design": {"dopant": "Ca", "codopant": "Dy", "share": 75}, "added_cations_1e14_per_cm2": {"Ca": 1.81, "Dy": 5.44}, "method": "Learned potentials made this structure. NEP89 quenched the two films, and PET-MAD relaxed them, and then, with every mass set to 25 u, melted the middle of the stack at 5000 K, held it at 3200 K for 4.5 ps, cooled it to 1400 K in 9 ps and then to 100 K, and relaxed it. r²SCAN in our DFT code at 500 eV (PAW, Γ point, dipole correction) then relaxed it for up to 12 steps, towards 0.12 eV/Å. Atoms tagged 0 stayed where the potentials put them, and those tagged 2 moved as one body. The undoped stacks' and crystalline oxides' values were calculated beforehand in our DFT code, with the same PAW files. A threshold shift is the vacuum step of a blank, which is the same stack with a layer of HfO₂, less this stack's. The learned potential is poor for open 4f shells, so it melted Y in place of Dy, and only the DFT relaxation tells the two apart. There Dy is trivalent, with its 4f electrons held in the core, so their levels are left out of the gap.", "check_against_measurements": "This method missed its check: for six elements, differences between mean shifts were 0.32 V off, where 0.25 was allowed and predicting no change gives 0.44. That supports a large change's direction, and not its size. The other quantities are unchecked. No measured shift was compared for Ca. Measured with Dy alone, in other stacks: about −0.25 V from a 1 nm cap, of which an unknown share reached the interface (Van Elshocht et al., Journal of Vacuum Science and Technology B 27, 209, 2009).", "limits": "There is no silicon channel, gate metal or fixed charge, and the layer was put at the interface by hand. The potentials have no explicit long-range electrostatics. PET-MAD's energies favour large dipoles more than r²SCAN's do, so it probably exaggerates differences between layers. The slab's free faces can set its gap. The melt's height is fixed by an assumed volume for each oxide, which the added thickness mostly repeats.", "note": "This is one small glass. Its step scatters from glass to glass by 0.6 to 1.2 V, depending on the layer, so only the mean of many is a prediction. A state's shares are as our DFT code divides it among the atoms, and another division would give other shares.", "caution": "Some of these results are doubtful; see the notes after them.", "zero_of_the_shifts": "The blank only adds HfO₂ to HfO₂, which should shift nothing, yet its vacuum step lies 0.26 ± 0.05 V from that of the stack with no layer, for an unknown cause. So the zero of these shifts is unsure by about that much, and those from the blank were mostly more negative than the measured ones.", "threshold_shift_of_all_cells_V": {"mean": -0.595, "standard_error": 0.078, "cells": 128, "mean_from_the_stack_with_no_layer": -0.33}, "r2SCAN": {"vacuum_step_hafnia_less_silica_eV": -2.077, "slab_gap_eV": 3.946, "highest_filled_state_shares": {"O": 0.94, "Si": 0.05, "Hf": 0.0, "Dy": 0.0, "Ca": 0.01}, "lowest_empty_state_shares": {"O": 0.4, "Si": 0.0, "Hf": 0.6, "Dy": 0.0, "Ca": 0.0}, "threshold_shift_V": 0.484, "largest_force_left_eV_per_angstrom": 0.273, "dopants": {"Ca": {"effective_coordination_number": 4.27, "oxygen_bond_angstrom": 2.329, "share_of_its_oxygens_on_Si": 0.64, "share_of_its_oxygens_on_Hf": 0.27}, "Dy": {"effective_coordination_number": 5.25, "oxygen_bond_angstrom": 2.263, "share_of_its_oxygens_on_Si": 0.44, "share_of_its_oxygens_on_Hf": 0.64}}, "Si_O_Si_bridges": 42, "oxygens_on_one_Si": 12, "O_O_bonds": 0}, "structure_from_the_learned_potentials": {"cell_angstrom": [10.5, 10.5, 29.0], "elements": "O O O Si O O Si O O Si Si Si O O Si Si O Si O Si O Si Si Si O O Si O Si O O O Si Si O O Si O O Si O O Si O O O O O O O O O O Si O Si Si O O Si O O O O O O O O Si O O O O O O O Hf Hf Hf Hf Hf Hf O Hf O Hf O O O O Hf O Hf O O O Hf O O Hf O O O O O O Hf Hf O O O O Hf Hf O O O O O O O O O O Hf O O O O O Hf Hf Hf Hf O Hf O Hf O O O O O Hf O O O O O Dy Dy O Dy O Ca O O Ca Dy Dy Dy O O", "tags": "1001000010000011101111011111001000101000010000101111001100011000011101012112222121111112122211222211221111112121212121112122212122112222121212211111111111111111111", "positions_angstrom": [[0.411, 0.517, 12.584], [1.394, 6.51, 7.548], [8.62, 4.161, 5.291], [0.796, 5.528, 10.831], [8.257, 10.079, 8.83], [5.277, 7.773, 5.762], [3.845, 8.242, 6.33], [9.301, 0.424, 6.729], [5.12, 8.714, 9.984], [4.896, 7.31, 9.041], [1.675, 0.043, 8.916], [8.517, 4.153, 8.419], [9.757, 8.275, 7.462], [2.667, 0.768, 7.879], [8.668, 9.769, 10.377], [0.006, 0.145, 14.128], [6.021, 0.421, 11.491], [6.628, 7.547, 6.616], [4.631, 6.118, 10.039], [7.143, 1.586, 11.028], [3.943, 2.517, 9.994], [2.881, 0.067, 14.667], [4.367, 3.67, 6.333], [5.957, 9.22, 11.305], [10.085, 9.138, 10.558], [1.398, 6.22, 12.2], [8.376, 4.417, 11.431], [4.044, 0.923, 15.328], [2.022, 5.938, 6.166], [6.277, 7.185, 8.183], [7.528, 8.824, 11.053], [3.202, 4.806, 6.199], [3.911, 0.792, 6.869], [8.727, 9.536, 7.38], [6.515, 2.26, 9.678], [3.847, 7.892, 7.934], [1.886, 0.857, 11.941], [3.892, 2.138, 5.911], [4.679, 3.568, 7.923], [0.535, 7.675, 8.269], [0.061, 2.708, 6.459], [7.701, 5.39, 12.568], [7.195, 4.681, 5.961], [7.486, 8.92, 6.549], [1.434, 8.998, 8.512], [0.747, 5.16, 5.449], [2.864, 0.091, 13.017], [3.81, 9.864, 6.088], [0.415, 6.76, 9.762], [8.525, 0.772, 10.992], [5.447, 8.301, 12.537], [7.67, 2.96, 11.799], [7.202, 4.192, 7.499], [10.064, 4.243, 6.11], [9.586, 2.025, 16.661], [3.03, 3.483, 10.935], [5.148, 2.332, 8.851], [7.341, 6.294, 5.9], [0.371, 0.977, 8.715], [8.318, 1.786, 15.64], [2.078, 0.074, 10.522], [2.702, 7.331, 5.576], [9.688, 4.899, 7.562], [8.979, 2.593, 8.535], [5.714, 4.137, 5.483], [1.903, 4.46, 10.235], [3.833, 4.285, 12.082], [8.064, 4.763, 9.851], [9.943, 1.676, 7.584], [9.954, 6.312, 16.188], [5.21, 1.019, 7.865], [2.102, 2.428, 11.838], [10.008, 0.92, 23.709], [2.935, 3.4, 15.483], [0.228, 4.053, 14.797], [1.259, 3.313, 21.693], [3.012, 4.73, 22.175], [1.259, 2.067, 23.281], [8.265, 7.312, 23.284], [9.9, 5.821, 18.189], [6.511, 4.731, 22.174], [8.319, 3.245, 19.622], [1.521, 1.652, 17.875], [8.229, 8.34, 19.588], [8.215, 6.98, 18.062], [3.06, 0.402, 18.447], [1.226, 6.84, 18.105], [8.27, 8.561, 21.702], [4.367, 6.0, 13.925], [1.261, 5.84, 21.894], [10.012, 9.976, 22.187], [1.263, 8.562, 21.701], [1.278, 3.067, 19.535], [10.086, 9.678, 20.04], [10.015, 8.608, 23.664], [3.01, 8.61, 23.657], [8.26, 2.065, 23.279], [3.009, 3.363, 23.65], [6.47, 7.171, 19.74], [6.562, 5.761, 18.041], [10.01, 3.361, 23.655], [4.76, 0.592, 21.891], [6.75, 1.941, 19.38], [4.736, 9.618, 18.054], [6.465, 9.716, 20.04], [2.973, 9.69, 20.048], [4.774, 8.215, 19.583], [3.031, 5.767, 18.067], [4.762, 5.844, 21.886], [1.145, 4.228, 17.797], [6.508, 3.361, 23.645], [3.014, 4.423, 19.836], [3.009, 9.978, 22.183], [6.423, 0.313, 18.241], [3.015, 6.167, 23.703], [6.463, 4.431, 19.975], [8.263, 0.588, 21.895], [10.083, 4.501, 19.998], [3.043, 1.889, 19.856], [9.951, 2.014, 19.572], [3.01, 0.922, 23.706], [8.289, 4.403, 17.989], [1.258, 0.59, 21.896], [4.758, 3.318, 21.691], [6.51, 9.979, 22.183], [4.68, 1.662, 17.945], [6.512, 6.168, 23.702], [2.88, 9.054, 15.221], [8.266, 3.313, 21.693], [8.263, 5.841, 21.891], [1.086, 2.944, 16.104], [4.776, 3.117, 19.519], [4.759, 2.068, 23.275], [4.764, 7.314, 23.281], [10.011, 6.166, 23.707], [10.012, 4.728, 22.179], [8.184, 9.782, 18.089], [1.262, 7.313, 23.285], [4.793, 4.273, 17.82], [6.513, 8.61, 23.655], [3.041, 7.138, 19.7], [4.762, 8.566, 21.699], [6.508, 0.921, 23.703], [1.233, 8.254, 19.632], [4.757, 6.888, 17.857], [1.306, 0.832, 15.035], [7.63, 3.121, 15.054], [6.705, 5.811, 16.054], [0.14, 9.052, 14.319], [8.511, 5.125, 14.904], [5.414, 6.09, 12.092], [10.011, 4.626, 11.398], [2.545, 4.979, 13.856], [9.968, 7.192, 19.784], [0.952, 8.446, 11.962], [7.016, 1.139, 16.435], [1.398, 9.468, 17.909], [4.684, 7.428, 15.476], [10.118, 0.381, 18.174], [5.015, 2.716, 15.988], [1.138, 7.842, 16.053], [2.694, 6.281, 16.082], [9.069, 0.772, 14.554]]}, "structure_after_r2SCAN": {"cell_angstrom": [10.5, 10.5, 29.0], "elements": "O O O Si O O Si O O Si Si Si O O Si Si O Si O Si O Si Si Si O O Si O Si O O O Si Si O O Si O O Si O O Si O O O O O O O O O O Si O Si Si O O Si O O O O O O O O Si O O O O O O O Hf Hf Hf Hf Hf Hf O Hf O Hf O O O O Hf O Hf O O O Hf O O Hf O O O O O O Hf Hf O O O O Hf Hf O O O O O O O O O O Hf O O O O O Hf Hf Hf Hf O Hf O Hf O O O O O Hf O O O O O Dy Dy O Dy O Ca O O Ca Dy Dy Dy O O", "tags": "1001000010000011101111011111001000101000010000101111001100011000011101012112222121111112122211222211221111112121212121112122212122112222121212211111111111111111111", "positions_angstrom": [[0.506, 0.595, 12.319], [1.394, 6.51, 7.548], [8.62, 4.161, 5.291], [0.83, 5.576, 10.701], [8.257, 10.079, 8.83], [5.277, 7.773, 5.762], [3.845, 8.242, 6.33], [9.301, 0.424, 6.729], [5.116, 8.68, 10.035], [4.896, 7.31, 9.041], [1.675, 0.043, 8.916], [8.517, 4.153, 8.419], [9.757, 8.275, 7.462], [2.667, 0.768, 7.879], [8.671, 9.754, 10.362], [-0.076, 0.269, 13.792], [6.054, 0.39, 11.526], [6.628, 7.547, 6.616], [4.621, 6.09, 9.989], [7.164, 1.57, 11.028], [3.917, 2.498, 9.943], [2.782, 0.277, 14.454], [4.367, 3.67, 6.333], [5.984, 9.185, 11.334], [10.1, 9.159, 10.51], [1.446, 6.3, 12.041], [8.485, 4.389, 11.349], [3.705, 0.992, 15.554], [2.022, 5.938, 6.166], [6.277, 7.185, 8.183], [7.547, 8.796, 11.052], [3.202, 4.806, 6.199], [3.911, 0.792, 6.869], [8.727, 9.536, 7.38], [6.497, 2.256, 9.709], [3.847, 7.892, 7.934], [1.95, 1.077, 11.756], [3.892, 2.138, 5.911], [4.679, 3.568, 7.923], [0.535, 7.675, 8.269], [0.061, 2.708, 6.459], [7.847, 5.442, 12.416], [7.195, 4.681, 5.961], [7.486, 8.92, 6.549], [1.434, 8.998, 8.512], [0.747, 5.16, 5.449], [3.04, 0.702, 12.906], [3.81, 9.864, 6.088], [0.34, 6.802, 9.712], [8.535, 0.748, 10.996], [5.514, 8.222, 12.57], [7.734, 2.965, 11.754], [7.202, 4.192, 7.499], [10.064, 4.243, 6.11], [9.534, 2.271, 16.19], [3.017, 3.599, 10.732], [5.148, 2.332, 8.851], [7.341, 6.294, 5.9], [0.371, 0.977, 8.715], [8.276, 2.028, 15.153], [2.198, 0.096, 10.472], [2.702, 7.331, 5.576], [9.688, 4.899, 7.562], [8.979, 2.593, 8.535], [5.714, 4.137, 5.483], [1.974, 4.633, 9.994], [3.86, 4.334, 11.883], [8.047, 4.779, 9.827], [9.943, 1.676, 7.584], [10.137, 6.546, 15.723], [5.21, 1.019, 7.865], [1.928, 2.639, 11.521], [10.188, 1.254, 23.123], [2.943, 3.468, 15.024], [0.261, 4.252, 14.353], [1.439, 3.647, 21.107], [3.192, 5.064, 21.588], [1.439, 2.402, 22.695], [8.445, 7.646, 22.698], [10.091, 6.113, 17.706], [6.691, 5.066, 21.588], [8.503, 3.548, 19.03], [1.612, 1.927, 17.384], [8.42, 8.67, 19.026], [8.418, 7.289, 17.561], [3.26, 0.741, 17.754], [1.424, 7.101, 17.603], [8.45, 8.896, 21.115], [4.727, 5.694, 13.823], [1.441, 6.175, 21.308], [10.192, 10.311, 21.601], [1.443, 8.896, 21.115], [1.445, 3.336, 18.984], [10.26, 10.007, 19.47], [10.195, 8.943, 23.077], [3.19, 8.945, 23.071], [8.44, 2.4, 22.693], [3.189, 3.697, 23.063], [6.637, 7.514, 19.183], [6.745, 6.122, 17.53], [10.19, 3.696, 23.068], [4.94, 0.926, 21.304], [6.975, 2.255, 18.813], [4.943, 9.914, 17.484], [6.647, 10.039, 19.491], [3.156, 10.023, 19.43], [4.93, 8.551, 19.011], [3.224, 6.067, 17.531], [4.942, 6.179, 21.3], [1.241, 4.483, 17.263], [6.688, 3.696, 23.059], [3.196, 4.752, 19.26], [3.189, 10.313, 21.597], [6.588, 0.609, 17.703], [3.195, 6.502, 23.116], [6.635, 4.764, 19.389], [8.443, 0.923, 21.309], [10.241, 4.815, 19.448], [3.225, 2.224, 19.241], [10.11, 2.316, 19.005], [3.19, 1.256, 23.119], [8.46, 4.725, 17.394], [1.438, 0.924, 21.31], [4.938, 3.653, 21.104], [6.69, 10.314, 21.596], [4.922, 1.999, 17.464], [6.692, 6.503, 23.115], [2.862, 9.175, 14.536], [8.446, 3.647, 21.107], [8.443, 6.176, 21.304], [1.075, 3.145, 15.657], [4.949, 3.443, 18.954], [4.939, 2.402, 22.689], [4.944, 7.649, 22.694], [10.191, 6.501, 23.12], [10.192, 5.062, 21.592], [8.343, 10.083, 17.516], [1.442, 7.648, 22.699], [4.937, 4.562, 17.209], [6.693, 8.945, 23.068], [3.227, 7.449, 19.17], [4.942, 8.901, 21.112], [6.688, 1.256, 23.117], [1.445, 8.579, 19.058], [4.91, 7.195, 17.312], [1.174, 0.912, 14.779], [7.562, 3.398, 14.687], [6.896, 6.287, 15.579], [-0.003, 9.185, 13.996], [8.621, 5.362, 14.591], [5.599, 5.95, 11.932], [10.108, 4.59, 11.24], [2.655, 5.154, 13.634], [10.168, 7.531, 19.255], [1.085, 8.541, 11.79], [6.964, 1.295, 15.812], [1.555, 9.725, 17.303], [4.953, 7.614, 14.849], [10.282, 0.641, 17.607], [5.066, 3.022, 15.491], [1.229, 8.053, 15.574], [2.814, 6.494, 15.534], [9.016, 1.018, 14.068]]}, "notes_on_the_results": {"known_limit": "Where our DFT code holds a lanthanide's 4f shell in the core, it uses pslibrary's PAW files with an added f projector. That projector was set by agreement with VASP, so a repeat in VASP isn't wholly independent. "}, "run_times": ["melt and quench of 2 cells with the learned potential PET-MAD, 64 runs (163 atoms): 2,611 to 8,496 s each on 4 vCPUs (AMD EPYC, Intel Xeon).", "r²SCAN relaxation in our DFT code, 128 runs (163 atoms): 133 to 1,072 s each on 16 vCPUs (AMD EPYC, Intel Xeon).", "HSE06 single point in our DFT code, 4 runs (163 atoms): 507 to 1,267 s each on 16 vCPUs (AMD EPYC, Intel Xeon)."]}